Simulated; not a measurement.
{"formula": "Pd7Se2", "space_group": "P2_1/c", "property": "relaxed structure and formation energy", "method": {"name": "r²SCAN", "program": "dft", "known_error": "On compounds other than oxides and halides in our tests, it missed measured formation enthalpies by 0.06 eV per atom and volumes by 1.6% on average. Its competing phases and elements may have used any of our builds. Put on one zero, their energies agreed within 0.13 meV per atom in nine of ten, but about one magnetic run in fifty ended in another state."}, "notes": ["A learned potential took the relaxation's first steps, and DFT finished it. No distortion of lower symmetry was looked for, except any that an order of spins or orbitals brings, so the crystal may be unstable against one.", "The hull is built from a list of measured and predicted phases of these elements, in the same method. Most of those were relaxed by a learned potential and then loosely by DFT, which in a few left the potential's cell as it was.", "In our tests the cohesive energies of 22 transition metals missed by 0.4 eV per atom on average, and a compound carries its elements' errors in proportion.", "The states at the Fermi level are averaged over about 0.1 eV.", "A label such as Pd1 counts that element's sites, in the structure's order.", "The formation energy is relative to fcc Pd (ferromagnetic in r²SCAN, unlike the real metal; the moments lower that metal by about 10 meV per Pd atom) and trigonal Se.", "Our list of phases has no other structure of this formula, so none was compared."], "structure": {"cell": {"a": 5.596, "b": 5.372, "c": 9.485, "beta": 93.62}, "sites": [["Pd", "2a", 0, 0, 0], ["Pd", "4e", 0.0708, 0.1547, 0.2926], ["Pd", "4e", 0.2955, 0.0816, 0.5738], ["Pd", "4e", 0.4696, 0.5985, 0.6498], ["Se", "4e", 0.2733, 0.7281, 0.8787]], "relaxed_in": "r²SCAN", "before_relaxation": {"source": "a measured one from the Crystallography Open Database", "space_group": "P2_1/c", "cell": {"a": 5.495, "b": 5.37, "c": 9.441, "beta": 93.61}, "sites": [["Pd", "2a", 0, 0, 0], ["Pd", "4e", 0.0724, 0.1572, 0.2913], ["Pd", "4e", 0.2924, 0.0792, 0.5726], ["Pd", "4e", 0.4692, 0.5985, 0.6486], ["Se", "4e", 0.2732, 0.7282, 0.8781]]}}, "values": {"formation_energy_eV_per_atom": -0.174, "energy_above_hull_meV_per_atom": 17, "cohesive_energy_eV_per_atom": 3.92, "band_gap_eV": 0.0, "states_at_fermi_level_per_eV_per_atom": 0.47, "unenhanced_sommerfeld_coefficient_mJ_per_K2_per_mol_of_atoms": 1.12, "density_g_per_cm3": 10.54, "volume_Å3_per_atom": 15.81, "magnetic_order": "none", "dimensions_of_bonding": 3, "is_polar": false, "nearest_neighbours_Å": {"Pd–Se": 2.45}, "neighbours": {"Pd1": "2 Se at 2.45 Å (180° apart) and 8 Pd at 2.75 to 2.95 Å", "Pd2": "2 Se at 2.46 and 2.52 Å and 9 Pd at 2.75 to 3.01 Å", "Pd3": "2 Se at 2.49 and 2.55 Å and 9 Pd at 2.78 to 3.09 Å [1 more Se at 3.34 Å]", "Pd4": "3 Se (1 at 2.48, 1 at 2.59 and 1 at 2.89 Å) and 8 Pd at 2.85 to 3.09 Å", "Se": "8 Pd at 2.45 to 2.89 Å"}, "lowest_mixture_of_other_formulas": [{"formula": "Pd4Se", "space_group": "P-42_1c", "share_of_atoms": 0.864, "formation_energy_eV_per_atom": -0.174, "structure_is_from": "the Materials Project"}, {"formula": "Pd7Se4", "space_group": "P2_12_12", "share_of_atoms": 0.136, "formation_energy_eV_per_atom": -0.302, "structure_is_from": "the Materials Project"}], "energy_above_that_mixture_meV_per_atom": 17}, "measured": ["Measured at an unlisted temperature: a = 5.495 Å, b = 5.370 Å, c = 9.441 Å and β = 93.61° (Acta Crystallographica C 45, 1, 1989; COD 2020215). The relaxed volume is 2.4% larger. In the measured cell, the relaxed fractional coordinates put every atom within 0.03 Å of its measured place.", "Measured: volume 15.45 Å³/atom (diffraction)."], "notes_on_the_results": {"notes": ["Through their 2 Se, Pd1 and Pd2 each share corners with 14 Pd (Pd–Se–Pd 67 to 153°). Through its 2 Se, Pd3 shares an edge with 1 Pd, and corners with 12 Pd (Pd–Se–Pd 64 to 150°). Through its 3 Se, Pd4 shares an edge with 1 Pd, and corners with 19 Pd (Pd–Se–Pd 64 to 153°).", "The relaxed crystal is itself among the listed phases, one from the Materials Project, and the Materials Project or the COD lists a sample in its space group.", "No lower state came from starting with parallel spins."]}, "run_times": {"relaxation_and_ground_state": ["r²SCAN single point, 5 runs (18 atoms): from 22 s (120 k-points, light settings) to 95 s (120 k-points, spin-polarised, light settings) on 4 vCPUs, summing to 4.4 min.", "r²SCAN relaxation (18 atoms, 150 k-points, 6 steps): 3.2 min on 4 vCPUs (Intel Xeon Platinum 8488C).", "r²SCAN single point with band energies (18 atoms, 150 k-points, bands at 241 k-points): 32 s on 16 vCPUs (AMD EPYC).", "Together these used 39 vCPU-minutes."]}}